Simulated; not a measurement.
{"formula": "SrAu2Te2", "space_group": "P-3m1", "property": "Mössbauer parameters", "of": {"nucleus": "197Au"}, "method": {"name": "r²SCAN+rVV10", "program": "dft", "known_error": "Those of linear gold(I) were 11 to 38% too small, and those of square-planar gold(III) up to 1.9 mm/s off, most of all where the measured one is near zero."}, "notes": ["Spin–orbit coupling is left out, which can move the gradients at and beside Au and Te. In our tests it moved some heavy elements' by next to nothing, and Bi's in Bi₂Se₃ by over half."], "structure": {"cell": {"a": 4.667, "c": 7.799}, "sites": [["Sr", "1a", 0, 0, 0], ["Au", "2d", "1/3", "2/3", 0.2569], ["Te", "2d", "1/3", "2/3", 0.7161]], "relaxed_in": "r²SCAN+rVV10", "starting_structure": "a calculated one from the Alexandria database"}, "values": {"sites": {"Au": {"isomer_shift_mm_per_s": null, "quadrupole_splitting_mm_per_s": 3.51, "Vzz_1e21_V_per_m2": 33.1, "asymmetry": 0, "Vzz_axis": "along c"}}}, "ground_state": {"method": "r²SCAN+rVV10", "program": "dft", "energy_above_hull_meV_per_atom": 121, "magnetic_order": "none"}, "notes_on_the_results": {"notes": ["The parameters are for atoms at rest. Velocities are for the γ ray of 77.3 keV. The splitting has the sign of eQVzz, for the ground level's tabulated quadrupole moment Q of +547 mb (Stone, IAEA, INDC(NDS)-0833, 2021).", "At Au the isomer shift comes out as +1.54 mm/s.", "By Löwdin's projections in the DFT code, Au's d orbitals hold 9.74 electrons, and dxy + dx²−y² − (dxz + dyz)/2 − dz² is −0.04, with z along the axis of Vzz. These counts move charge from anions to cations, so they compare only between sites with like neighbours, and to about 0.03 electron. A positive imbalance makes Vzz more positive, but uneven p orbitals, which aren't counted, often outweigh it.", "The isomer shift is against a source in Pt, from the density at the nucleus by a straight line that is fitted to the measured shifts of 12 sites. It misses those by nearly a fifth of their range, so the shift isn't given as a value."]}, "run_times": {"this_property": ["r²SCAN+rVV10 single point with electric field gradients (5 atoms, 3,300 k-points): 60 s on 4 vCPUs (Intel Xeon).", "r²SCAN+rVV10 single point with electric field gradients on a coarser k-mesh as a check (5 atoms, 1,536 k-points): 34 s on 4 vCPUs (Intel Xeon).", "r²SCAN+rVV10 single point (5 atoms, 756 k-points): 15 s on 4 vCPUs (AMD EPYC).", "Together these used 7.3 vCPU-minutes."]}}